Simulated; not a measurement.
{"formula": "C4H6AgF6N2Sb", "space_group": "P2_1/c", "property": "Bader charges", "method": {"name": "r²SCAN+rVV10, with Bader's analysis of the density", "program": "our DFT code", "known_error": "In our tests on over 100 crystals, our DFT code's and VASP's mean charges of an element differed by 0.01 e in the median, and by about 0.3 e at most, in perchlorates, where our DFT code's match a calculation with all the electrons."}, "notes": ["Sites are numbered by element in the order of the structure's list, and are given only where an element's atoms differ by 0.05 e or more.", "A Bader charge is not an oxidation state: in a salt it's usually smaller, and in an alloy it also counts how the atoms share the space.", "Our own script averages the atoms' charges, and gives any maximum of the density on a bond between two like atoms of a non-metal or metalloid to those atoms.", "The values leave out spin–orbit coupling.", "The remaining notes are on the crystal's structure and ground state.", "r²SCAN+rVV10 puts Cu's and Ag's filled d levels too high, so such a compound's gap is typically 0.6 to 1.1 eV too narrow, and can close."], "structure": {"cell": {"a": 7.732, "b": 8.599, "c": 8.9, "beta": 125.74}, "sites": [["Ag", "2a", 0, 0, 0], ["Sb", "2c", 0, 0, 0.5], ["C", "4e", 0.4016, 0.1736, 0.064], ["C", "4e", 0.4529, 0.7275, 0.9418], ["N", "4e", 0.2844, 0.0951, 0.0686], ["H", "4e", 0.316, 0.7054, 0.4111], ["H", "4e", 0.3987, 0.6348, 0.8398], ["H", "4e", 0.465, 0.1779, 0.4196], ["F", "4e", 0.0754, 0.0609, 0.3399], ["F", "4e", 0.1203, 0.6993, 0.026], ["F", "4e", 0.2686, 0.0695, 0.7052]], "relaxed_in": "r²SCAN+rVV10", "starting_structure": "a measured one from the Crystallography Open Database"}, "values": {"mean_charges_e": {"Ag": 0.78, "Sb": 3.39, "C": 0.56, "N": -1.37, "H": 0.12, "F": -0.73}, "charges_of_unlike_sites_e": {"C1": 1.03, "C2": 0.09}, "mean_basin_volumes_Å3": {"Ag": 21.4, "Sb": 8.2, "C": 9.6, "N": 18.9, "H": 6.1, "F": 16.1}}, "ground_state": {"method": "r²SCAN+rVV10", "program": "our DFT code", "energy_above_hull_meV_per_atom": 222, "magnetic_order": "none"}, "notes_on_the_results": {"notes": ["The remaining notes are on the crystal's structure and ground state.", "Its volume ends 7% smaller than in the measured structure from which it began. The calculation leaves out thermal and zero-point expansion."]}, "run_times": {"this_property": ["Our DFT code, r²SCAN+rVV10 single point with Bader charges (40 atoms, 90 k-points): 35 s on 16 vCPUs (Intel Xeon)."]}}